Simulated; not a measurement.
{"subject": "a clean grain boundary", "material": "ZrO2 (monoclinic)", "boundary": "(120) twin boundary", "method": "Plane-wave PAW DFT in our DFT code, at 0 K, without vibrations or spin–orbit coupling. The cell is a periodic bicrystal of 156 atoms, with two equivalent boundaries about 15 Å apart. r²SCAN relaxed its atoms (to 0.01 eV/Å, from a shaken start in place of the program's test for saddles) and its third vector, with the other two held at r²SCAN's bulk lattice. The boundary's energy is the bicrystal's excess over the perfect crystal, on the same k-points in the plane. The work of separation is the energy to part one boundary into two faces in the same repeat, so it has no plastic work and no larger reconstruction. The faces are as the cut leaves them, and may keep part of the boundary. r²SCAN relaxed the faces on a coarser mesh, and their energy is on the bicrystal's. The values in HSE06 and PBEsol are single points on r²SCAN's structures, scaled evenly to each method's own bulk volume. The bicrystal's mesh has 7 k-points (5 in HSE06), a Gaussian smearing of 0.01 eV is extrapolated to none, and the smooth cutoff's middle is 540 eV in r²SCAN, 510 eV in HSE06 and 510 eV in PBEsol. The search for lower electronic states was on for these energies.", "search": "Potentials only proposed the structures. 8,917 trials, many with annealing, varied the grains' slide and the boundary's number of atoms, in one coincidence cell alone, at the crystal's own composition. Most ran on the learned potential NEP89, and the learned potential PET-MAD ranked the best. The first two searches, which were independent, did not end on the same energy. r²SCAN relaxed 3 candidates, and this is the lowest that ended soundly, or the simplest within 0.003 J/m² plus 0.7% of it. The cut is the weakest that the potential found among 66 flat and wavy ones, with the two weakest compared in r²SCAN.", "lab_check": "Too few measurements could be compared to pass or fail our energies of oxides' boundaries. The mean error of r²SCAN was 0.83 J/m² for 2 loosely measured polycrystals, MgO and Al₂O₃ (45% of their size). Two or three ordered boundaries stood for each.", "our_tests": "These are of samples from all our crystals. Of 62 boundaries searched again, about three times as long and from other seeds, 4 fell by 3 to 5% in energy and no other by over 1%. In 30, grains 1.7 times as thick changed the energy by 1.3% on average (at most 6.5%), and the excess volume by 0.03 Å (10% of its mean). Relaxing 13 again, with no symmetry and the program's own tolerances and test for saddles, left 12 within 0.5%, while one grain of the other transformed. On six, VASP's r²SCAN was within 3% of our DFT code's in the work of separation, and in the energy within 4%, or 0.003 J/m² for a twin of 0.02.", "doubts": ["Its work of separation is an upper bound, as a larger repeat or a further search may find a weaker cut."], "geometry": {"relation": "The upper grain is the lower one turned by 180° about the boundary's normal.", "disorientation_deg": 54, "lower_grain's_directions": {"x": "[001]"}, "r²SCAN_lattice_constants_A": [5.153, 5.225, 5.33], "r²SCAN_beta_deg": 99.4, "space_group": "P2₁/c", "in_series": ["twins by 180° about the boundary's normal"]}, "boundary_energy_J_m2": {"r²SCAN": 1.52, "HSE06": 1.524, "PBEsol": 1.449}, "work_of_separation_J_m2": {"r²SCAN": 2.1, "HSE06": 1.86, "PBEsol": 1.98}, "agreement": "The methods agree on the sign of the boundary's energy, and span 5% of r²SCAN's value. The methods agree on the sign of the work of separation, and span 11% of r²SCAN's value.", "r²SCAN_plain_faces": {"about": "r²SCAN relaxed the perfect crystal's slab, 14 Å thick or more and in its smallest repeat, at the flat cut on this plane that the potential found weakest. Where the grains' planes differ, it's the mean of their two slabs. Those faces may be polar, and then lie far above the reconstructed ones that a real crystal would have. The work to those faces is the work of that cleaving less the boundary's energy.", "work_of_cleaving_the_perfect_crystal_J_m2": 3.55, "work_of_separation_to_those_faces_J_m2": 2.03}, "r²SCAN_form": {"about": "A bond joins unlike atoms within 2.83 Å, so any between like atoms go uncounted. An atom is disturbed if its nearest shells, of twelve or more atoms, lie, as a root mean square, over a tenth of the shortest bond from their places in either grain. A hole's radius is the distance from its middle to the nearest nucleus. Counts are for one boundary.", "excess_volume_A3_per_A2": 0.25, "repeat_in_coincidence_cells": 1, "repeat's_area_A2": 60.9, "the_boundary's_plane_is": "a glide plane", "disturbed_atoms_per_nm2": 62.4, "net_bonds_missing_per_nm2": 3.3, "bonds_cut_in_separation_per_nm2": 16.4, "shortest_distances_A": {"bicrystal": {"O–O": 2.44, "O–Zr": 1.97, "Zr–Zr": 3.18}, "bulk": {"O–O": 2.55, "O–Zr": 2.05, "Zr–Zr": 3.35}}, "roomiest_hole's_radius_A": {"bicrystal": 2.16, "bulk": 2.04}}, "r²SCAN_sites": {"about": "The 12 most disturbed of the boundary's unlike sites, and then the bulk's. The bulk's charges and moments are each element's mean.", "columns": ["element", "height_over_the_boundary_A", "in_each_repeat", "bonds", "shortest_bond_A", "mean_bond_A", "voronoi_volume_A3", "bader_charge_e"], "rows": [["O", 1.27, 2, 2, 1.97, 1.98, 15.0, -1.24], ["O", 1.26, 2, 3, 2.08, 2.16, 13.6, -1.3], ["Zr", 1.47, 2, 7, 1.99, 2.2, 10.0, 2.66], ["O", 1.01, 2, 3, 2.04, 2.1, 13.8, -1.33], ["Zr", 0.92, 2, 7, 1.97, 2.18, 9.6, 2.63], ["O", 0.0, 2, 4, 2.1, 2.28, 13.4, -1.37], ["Zr", 1.12, 2, 6, 2.05, 2.11, 10.1, 2.62], ["O", 0.12, 2, 4, 2.13, 2.28, 14.2, -1.37], ["O", 2.45, 2, 4, 2.13, 2.21, 12.2, -1.37], ["O", 2.46, 2, 4, 2.06, 2.16, 11.3, -1.34], ["O", 3.45, 2, 3, 2.03, 2.11, 13.0, -1.31], ["Zr", 1.93, 2, 7, 2.07, 2.22, 10.5, 2.7], ["Zr", "bulk", null, 7, 2.05, 2.16, 9.4, 2.69], ["O", "bulk", null, 4, 2.15, 2.21, 12.5, -1.34], ["O", "bulk", null, 3, 2.05, 2.09, 13.5, -1.34]]}, "band_edges_eV": {"about": "The bicrystal's levels are of its sampled k-points alone, which can miss their extremes by tenths of an eV, and a level within about 0.05 eV of an edge can't be told from it. The grains' edges are the perfect crystal's, aligned by the potentials at the atoms in their middles, and where the grains differ, the edge nearer to midgap is taken, and their offset alone narrows the cell's gap. A level beyond its edge, or a gap wider than the crystal's, comes from that sampling or the thin grains, and means only that no level was found in the gap there.", "r²SCAN": {"gap": 4.16, "the_perfect_crystal's_gap": 4.15, "highest_filled_level_over_the_valence_edge": 0.07, "lowest_empty_level_over_the_conduction_edge": 0.1}, "HSE06": {"gap": 5.25, "the_perfect_crystal's_gap": 5.24, "highest_filled_level_over_the_valence_edge": 0.08, "lowest_empty_level_over_the_conduction_edge": 0.1}, "PBEsol": {"gap": 3.68, "the_perfect_crystal's_gap": 3.59, "highest_filled_level_over_the_valence_edge": 0.05, "lowest_empty_level_over_the_conduction_edge": 0.16}}, "r²SCAN_other_forms": [{"repeat_in_coincidence_cells": 1, "boundary_energy_J_m2": 1.539, "excess_volume_A3_per_A2": 0.55}, {"repeat_in_coincidence_cells": 1, "boundary_energy_J_m2": 1.546, "excess_volume_A3_per_A2": 0.23}], "r²SCAN_structure": {"about": "The relaxed bicrystal, in Cartesian Å. One boundary lies at z = 15.34, and the other at about -1.", "cell": [[5.33, 0.0, 0.0], [-1.684, 11.432, 0.0], [-0.848, 4.52, 30.701]], "atoms": ["O 0.61 0.73 0.08", "O 3.33 0.24 0.09", "Zr 3.16 10.41 0.30", "O 1.31 6.47 0.48", "Zr 1.31 4.41 0.75", "O 2.54 2.70 1.27", "O -0.13 2.82 1.29", "O 1.87 8.90 1.41", "O -0.76 9.00 1.46", "Zr 3.09 7.17 1.72", "O 3.09 5.11 1.77", "Zr 1.26 1.19 2.06", "O 3.28 11.29 2.28", "O 0.45 4.80 2.59", "Zr 3.96 3.53 2.80", "O 0.58 11.07 2.92", "Zr 0.51 9.03 3.20", "O -0.94 7.30 3.42", "O 1.73 7.25 3.51", "O 0.11 1.96 3.72", "O 2.79 2.02 3.72", "Zr 2.32 11.70 4.02", "O 2.23 9.63 4.30", "Zr 0.47 5.78 4.41", "O 4.02 4.58 4.53", "O -0.42 9.28 4.99", "Zr 3.17 8.02 5.10", "O 1.38 4.16 5.26", "Zr 1.37 2.09 5.45", "O -1.76 11.81 5.77", "O 0.91 11.78 5.84", "O 1.90 6.55 6.01", "O -0.76 6.52 6.06", "Zr 3.13 4.80 6.38", "O 3.12 2.75 6.56", "Zr -0.38 10.32 6.78", "O 3.20 9.05 6.90", "O 0.45 2.38 7.27", "Zr 4.03 1.11 7.39", "O 0.53 8.68 7.61", "Zr 0.52 6.63 7.79", "O 4.40 4.91 8.10", "O 1.75 4.88 8.16", "O 1.06 11.09 8.33", "O -1.61 11.05 8.39", "Zr 2.27 9.35 8.71", "O 2.27 7.27 8.91", "Zr 0.47 3.41 9.06", "O 4.07 2.15 9.18", "O -0.38 6.85 9.64", "Zr 3.18 5.65 9.75", "O 1.42 1.80 9.87", "Zr -0.36 11.17 10.15", "O 0.86 9.42 10.44", "O 3.53 9.47 10.45", "O 1.91 4.19 10.66", "O 4.59 4.13 10.75", "Zr 3.14 2.40 10.97", "O 1.38 11.79 11.25", "Zr -0.32 7.90 11.37", "O 3.20 6.64 11.57", "O -1.32 11.57 11.89", "Zr 2.38 10.25 12.11", "O 0.55 6.32 12.40", "Zr 0.55 4.26 12.45", "O 4.41 2.43 12.71", "O 1.78 2.54 12.75", "O 3.77 8.61 12.88", "O 1.10 8.73 12.90", "Zr 2.33 7.02 13.41", "O 2.34 4.96 13.68", "Zr -1.20 12.46 13.87", "O 0.31 11.19 14.08", "O 3.04 10.70 14.08", "Zr 3.20 3.18 14.22", "O -0.26 4.23 14.33", "Zr -0.46 9.41 14.43", "O 3.49 7.59 15.22", "O 1.67 2.27 15.33", "O 0.83 7.98 15.34", "O 2.65 13.31 15.46", "Zr 0.38 3.69 16.26", "O -1.10 9.95 16.35", "Zr 2.35 8.90 16.46", "O 3.88 4.98 16.60", "O 1.16 5.47 16.61", "Zr -0.36 6.74 16.81", "O 1.50 10.68 17.00", "Zr 1.49 12.74 17.27", "O 1.94 3.02 17.79", "O 4.61 2.89 17.80", "O 0.93 8.25 17.92", "O 3.56 8.15 17.97", "Zr -0.29 9.97 18.22", "O -0.29 12.03 18.28", "Zr 3.22 4.53 18.57", "O -0.49 5.86 18.79", "O 2.35 12.35 19.11", "Zr -1.17 13.61 19.32", "O 2.21 6.07 19.42", "Zr 2.30 8.12 19.70", "O 3.75 9.85 19.93", "O 1.07 9.90 20.01", "O 4.36 3.76 20.23", "O 1.69 3.70 20.25", "Zr 0.47 5.45 20.54", "O 0.59 7.51 20.82", "Zr 2.34 11.36 20.94", "O -1.21 12.56 21.05", "O 3.24 7.84 21.47", "Zr -0.37 9.14 21.59", "O 1.44 13.00 21.78", "Zr 3.10 3.63 21.96", "O -0.77 5.33 22.30", "O 1.89 5.36 22.37", "O 0.91 10.59 22.50", "O 3.57 10.62 22.57", "Zr -0.30 12.32 22.91", "O -0.32 14.39 23.09", "Zr 3.17 6.82 23.28", "O -0.44 8.11 23.40", "O 2.33 14.82 23.82", "Zr 0.46 4.59 23.93", "O 2.21 8.44 24.04", "Zr 2.33 10.50 24.33", "O 1.11 12.25 24.61", "O -1.56 12.19 24.64", "O 1.73 6.05 24.86", "O -0.95 6.11 24.94", "Zr 0.50 7.84 25.16", "O 0.59 9.88 25.44", "Zr 2.28 13.77 25.55", "O -1.24 15.03 25.76", "O 3.29 10.09 26.08", "Zr -0.42 11.42 26.30", "O 3.09 3.92 26.59", "Zr 3.08 5.98 26.64", "O -0.77 7.80 26.90", "O 1.86 7.70 26.95", "O -1.81 13.06 27.07", "O 0.86 12.94 27.08", "Zr -0.38 14.65 27.59", "O 1.30 5.27 27.87", "Zr 3.16 9.21 28.06", "O 1.64 10.48 28.26", "O -1.08 10.97 28.27", "Zr 0.44 7.06 28.41", "O 3.90 6.01 28.52", "Zr 2.42 12.26 28.61", "O -1.53 14.08 29.41", "O 1.97 7.97 29.52", "O 1.13 13.68 29.53", "O -0.69 8.36 29.65", "Zr 3.26 6.54 30.44", "O 3.06 11.72 30.54", "Zr -0.40 12.77 30.65"]}, "run_times": ["search for the boundary's low forms, on the learned potential NEP89 (in LAMMPS) and the learned potential PET-MAD, 6 runs: 1,672 to 2,303 s each on 16 vCPUs (AMD EPYC, Intel Xeon).", "r²SCAN relaxation of the bulk, in our DFT code (12 atoms): 24 s on 16 vCPUs (AMD EPYC).", "r²SCAN relaxation of one form of the boundary, with single points of it and of the perfect crystal, in our DFT code, 3 runs (156 to 180 atoms): 221 to 401 s each on 16 vCPUs (AMD EPYC, Intel Xeon).", "r²SCAN single points of the bicrystal and the perfect crystal, in our DFT code, 3 runs (156 to 180 atoms): 20 to 23 s each on one H100.", "search for the weakest cut, on the learned potential PET-MAD (156 atoms): 159 s on 16 vCPUs (Intel Xeon).", "r²SCAN relaxation and single point of the cleaved cell, in our DFT code, 3 runs (84 to 156 atoms): 15 to 44 s each on one H100.", "HSE06 relaxation of the bulk, in our DFT code (12 atoms): 101 s on 16 vCPUs (AMD EPYC).", "HSE06 single points of the bicrystal and the perfect crystal, in our DFT code (156 atoms): 109 s on one H100.", "HSE06 single point of the cleaved cell, in our DFT code (156 atoms): 75 s on one H100.", "PBEsol relaxation of the bulk, in our DFT code (12 atoms): 20 s on 16 vCPUs (AMD EPYC).", "PBEsol single points of the bicrystal and the perfect crystal, in our DFT code (156 atoms): 21 s on one H100.", "PBEsol single point of the cleaved cell, in our DFT code (156 atoms): 12 s on one H100.", "search for the perfect crystal's weakest flat cut, on the learned potential PET-MAD (84 atoms): 131 s on 8 vCPUs (AMD EPYC)."]}